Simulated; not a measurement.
{"formula": "Ag2Ga2Te3Se", "space_group": "C2", "property": "point defect", "of": {"defect": "interstitial H"}, "method": {"name": "HSE06 supercell at one k-point, with the atoms held where r²SCAN+rVV10 left them after a search in PBEsol, and corrected for its size", "program": "VASP 6.6.1, with our DFT code for the band gap and the permittivities, and pydefect 0.10.1 for the correction", "known_error": "Hydrogen's levels were 0.09 eV from measured ones on average in eight semiconductors."}, "notes": ["Charges from +1 to −1 were calculated, in a supercell of 48 atoms whose images lie 11.6 Å apart. There, at one mean-value k-point, away from Γ, VASP relaxed twelve defect structures with PBEsol, and then, with r²SCAN+rVV10, the best at each charge that the defect held. A relaxation stops, often at its first step in the second functional, once it is predicted to gain under 4 meV more in the first or 8 meV in the second, and that gain is counted. One that runs out of steps may have up to 50 meV left. The size correction (after Kumagai and Oba) uses a static permittivity of 11.6 to 12.0 by axis.", "Only its likeliest places were calculated, so a lower one may have been missed. Only the nearest neighbours are listed, so longer bonds may be left out.", "The remaining notes are on the crystal's structure and ground state.", "r²SCAN+rVV10 puts Cu's and Ag's filled d levels too high, so such a compound's gap is typically 0.6 to 1.1 eV too narrow, and can close.", "With spin–orbit coupling a gap in r²SCAN+rVV10 is usually too narrow, so it needn't be nearer the real one than the gap without."], "structure": {"cell": {"a": 13.197, "b": 6.291, "c": 6.198, "beta": 117.02}, "sites": [["Ag", "4c", 0.1179, 0, 0.857], ["Ga", "4c", 0.1218, 0.4778, 0.3822], ["Te", "2a", 0, 0.7118, 0], ["Te", "4c", 0.2499, 0.7345, 0.7341], ["Se", "2b", 0, 0.2663, 0.5]], "relaxed_in": "r²SCAN+rVV10", "starting_structure": "a calculated one from the Open Quantum Materials Database"}, "values": {"host_band_gap_eV": 1.26, "stable_charges": [1, -1], "transition_levels": [{"charges": "+1/-1", "above_valence_band_eV": 0.82, "below_conduction_band_eV": 0.44}]}, "ground_state": {"method": "r²SCAN+rVV10", "program": "our DFT code", "energy_above_hull_meV_per_atom": 9, "magnetic_order": "none"}, "notes_on_the_results": {"notes": ["VASP then ran HSE06 on two of the defect's structures and on the perfect cell, with the atoms held. Those are the states that were stable in r²SCAN or might become so, and the hybrid hasn't tested any other charge. The valence-band top is the perfect cell's highest level, moved by r²SCAN's step from its k-point to the true top, and the gap of 1.3 eV is HSE06's by our DFT code. These values leave out spin–orbit coupling, which narrows the ground state's gap by 0.14 eV.", "As the Fermi level rises through the gap, the defect's charge goes from +1 to −1. (+1/−1) lies 0.82 eV above the valence-band top and 0.44 eV below the conduction-band bottom. It takes more than one electron at once (negative U), and there the charge 0 lies 0.43 eV higher by a hydrogen-like estimate.", "Counting from the valence-band top, the study from r²SCAN+rVV10's energies, in the same gap, has (+1/−1) at 0.70 eV.", "At a charge of +1, it has 1 Se at 1.54 Å. At a charge of −1, it has 1 Ga at 1.57 Å, and one Ga atom has moved 1.2 Å towards it."]}, "run_times": {"this_property": ["Our DFT code, r²SCAN single point, 2 runs (8 atoms): 12 s (48 k-points) and 27 s (180 k-points) on 4 vCPUs (AMD EPYC).", "Our DFT code, r²SCAN single point with band energies (8 atoms, 120 k-points, bands at 157 k-points): 16 s on 16 vCPUs (AMD EPYC).", "Our DFT code, r²SCAN single point with band energies, 2 runs (8 atoms): 22 s (120 k-points, bands at 5 k-points) and 23 s (75 k-points, bands at 4 k-points) on 4 vCPUs (AMD EPYC).", "Our DFT code, HSE06 single point with band energies (8 atoms, 75 k-points, bands at 1 k-point): 2.2 min on 16 vCPUs (AMD EPYC).", "Our DFT code, HSE06 single point (8 atoms, 75 k-points): 2.1 min on 16 vCPUs (AMD EPYC).", "Our DFT code, r²SCAN DFPT Γ-point phonons, permittivity and Born charges with their ground state (8 atoms, 180 k-points, further k-points of its own for the field's response): 4.6 min on 16 vCPUs (AMD EPYC).", "pydefect, finite-size charge corrections, 17 runs: 2 to 4 s each on 4 vCPUs, summing to 44 s.", "Its runs, timed or not, include those on the perfect crystal, and the semilocal search for the defect's structures."]}}